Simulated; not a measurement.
{"material": "V₃Rh on Si(001)", "family": "metallic compounds on silicon and germanium", "design": {"semiconductor": "Si", "face": "(001)", "contact": "V3Rh"}, "name": "V₃Rh on Si(001)", "semiconductor": "Si", "semiconductor_face": "(001)", "contact": "V3Rh", "contact_structure": "relaxed from COD 1538188", "contact_space_group": "Pm-3n", "spin": "none, so any magnetic order is left out", "terminating_element": null, "segregated_element": null, "method": "Periodic cells of alternating semiconductor and contact, each with two interfaces and its own orientation of the contact, which takes the strain. The learned potential PET-MAD chose each cell's endings and arrangement. Our DFT code then relaxed all but the semiconductor's middle in r²SCAN (PAW, 480 eV). A barrier joins r²SCAN's Fermi level to the bulk's HSE06 band edges through the electrostatic potential in that middle, with spin–orbit coupling in the valence edge. It and the interface energy are means of the cell's two interfaces. The interface energy is against the bulk semiconductor and the strained contact, whose strain energy is the learned potential's, at the chemical potentials given, which are in the middle of any range that is left free, and against the pure element for any added atoms. That with no reservoir has each cell at the potentials that favour it least, of those that the two crystals allow. A relaxation has settled once its forces are under 0.12 eV/Å and the next step promises under 0.03 eV, or once they are under 0.35 eV/Å and two steps have gained under 0.03 eV.", "check_against_measurements": {"summary": "This method failed its comparison with measurements on such contacts. Against published barriers of 12 compound contacts on Si and Ge, half of them sputtered nitrides and most with one reading, it was 0.30 eV off (root mean square). The difference between two contacts was 0.36 eV off, which is worse than the 0.26 eV of predicting none, and had the right sign in only 7 of 18 pairs that differ by 0.2 eV or more. Three of the nitrides, including the worst miss, had an amorphous layer at the interface, which the calculation lacks, but it fails without them too. SiGe and interface energies are unchecked. So these values are this method's, and aren't known to be a real contact's.", "properties": {}}, "notes": ["every interface is clean and at 0 K; the search lets the outer 3 to 4 Å of each crystal mix, which for a reactive metal can take up most or all of the contact, as that may be only 11 Å thick", "the search is short and can miss the lowest arrangement, and the barriers have no image lowering or band bending", "the k-mesh is shifted to leave out the zone's centre, so states at a band's very edge aren't sampled; a negative barrier means that the Fermi level lies in the band, and its size is rough", "VASP supplied the band edges' small steps from the k-mesh to the true extrema, and the spin–orbit shift"], "caution": "Some of these results are doubtful; see the notes after them.", "electron_barrier_eV": 0.53, "hole_barrier_eV": 0.58, "hse06_band_gap_eV": 1.12, "interface_energy_J_per_m2": 0.49, "interface_energy_with_no_reservoir_J_per_m2": 0.87, "values_are": "means over the cells", "cells_without_a_result": 0, "barrier_standard_error_eV": 0.1, "barrier_standard_error_is": "from the 0.14 eV by which such a contact's cells usually scatter", "chemical_potentials_against_the_elements_eV": {"Si": 0.0, "V": -0.24, "Rh": -0.73}, "cells": [{"contact_face": "(100)", "contact_strains_percent": [2.5, 2.5], "area_angstrom2": 118.4, "formula": "Rh31Si160V80", "electron_barrier_eV": 0.58, "hole_barrier_eV": 0.54, "interface_energy_J_per_m2": 0.54, "k_mesh": [4, 4, 1], "largest_force_eV_per_angstrom": 0.101, "relaxation_settled": true, "thickest_mixed_layer_angstrom": 2.1, "contact_atoms": 111, "contact_atoms_over_3.6_angstrom_from_the_semiconductors": 59, "structure_from_the_learned_potential": {"lattice_angstrom": [[7.693, 7.693, 0.0], [-7.693, 7.693, 0.0], [2.086, -0.055, 39.157]], "species": ["V", "Rh", "Rh", "Rh", "Rh", "V", "Rh", "V", "V", "V", "V", "V", "V", "V", "V", "V", "V", "V", "V", "V", "V", "Si", "Si", "V", "V", "V", "V", "Rh", "V", "V", "Rh", "V", "Rh", "Rh", "Rh", "Si", "Si", "Si", "Si", "Si", "Si", "Si", "Si", "Si", "Si", "Si", "Si", "Si", "Si", "Si", "Si", "Si", "Si", "Si", "Si", "Si", "Si", "Si", "Si", "Si", "Si", "Si", "Si", "Si", "Si", "Si", "Si", "Si", "Si", "Si", "Si", "Si", "Si", "Si", "Si", "Si", "Si", "Si", "Si", "Si", "Si", "Si", "Si", "Si", "Si", "Si", "Si", "Si", "Si", "Si", "Si", "Si", "Si", "Si", "Si", "Si", "Si", "Si", "Si", "Si", "Si", "Si", "Si", "Si", "Si", "Si", "Si", "Si", "Si", "Si", "Si", "Si", "Si", "Si", "Si", "Si", "Si", "Si", "Si", "Si", "Si", "Si", "Si", "Si", "Si", "Si", "Si", "Si", "Si", "Si", "Si", "Si", "Si", "Si", "Si", "Si", "Si", "Si", "Si", "Si", "Si", "Si", "Si", "Si", "Si", "Si", "Si", "Si", "Si", "Si", "Si", "Si", "Si", "Si", "Si", "Si", "Si", "Si", "Si", "Si", "Si", "Si", "Si", "Si", "Si", "Si", "Si", "Si", "Si", "Si", "Si", "Si", "Si", "Si", "Si", "Si", "Si", "Si", "Si", "Si", "Si", "Si", "Si", "Si", "Rh", "Rh", "Si", "Si", "Si", "Si", "Si", "V", "Rh", "Rh", "V", "V", "Rh", "V", "Rh", "V", "V", "Si", "V", "Si", "Si", "Si", "V", "V", "V", "V", "V", "V", "V", "V", "V", "V", "V", "V", "V", "Rh", "Rh", "V", "Rh", "Rh", "Rh", "V", "V", "V", "V", "V", "V", "V", "V", "V", "V", "V", "Rh", "Rh", "Rh", "Rh", "Rh", "V", "V", "V", "V", "V", "V", "V", "V", "V", "V", "V", "V", "V", "V", "V", "V", "V", "V", "V", "V", "Rh", "Rh", "Rh", "Rh", "Rh", "V", "V", "V", "V", "V"], "cartesian_positions_angstrom": [[1.693, 3.086, -16.203], [-1.018, 6.433, -16.169], [5.138, 9.588, -16.162], [-5.594, 8.067, -16.118], [3.642, 4.936, -16.164], [-1.35, 9.199, -16.13], [0.553, 11.129, -16.118], [5.563, 6.862, -16.095], [-3.671, 9.941, -16.09], [-5.23, 5.371, -16.052], [-0.675, 3.795, -16.07], [0.961, 8.415, -16.077], [0.166, 13.867, -16.049], [3.225, 7.596, -16.075], [-2.949, 4.568, -15.988], [-1.679, 11.922, -15.059], [2.777, 10.172, -15.044], [1.371, 5.699, -15.016], [-0.356, 1.08, -14.843], [-3.303, 7.185, -14.753], [-0.378, 7.663, -14.167], [-5.765, 9.435, -14.143], [0.875, 12.418, -14.022], [4.567, 8.294, -14.03], [3.347, 3.703, -13.877], [4.074, 5.948, -13.834], [-1.6, 5.303, -13.765], [-2.246, 9.607, -13.764], [-5.843, 7.018, -13.732], [-2.21, 2.963, -13.739], [0.468, 3.617, -13.754], [0.443, 10.004, -13.641], [-4.295, 4.638, -13.618], [-0.971, 14.144, -13.598], [2.056, 7.713, -13.247], [3.038, 9.96, -12.698], [-2.083, 11.806, -12.678], [1.766, 5.304, -12.63], [-4.143, 8.896, -12.531], [-1.989, 7.613, -12.482], [6.236, 8.583, -12.437], [-3.994, 6.445, -12.175], [-7.217, 7.452, -11.714], [-0.022, 11.572, -11.637], [3.935, 7.73, -11.628], [-0.56, 3.804, -11.641], [0.239, 7.692, -11.626], [-3.179, 3.887, -11.525], [3.578, 4.135, -11.42], [-0.084, 1.837, -10.373], [-4.0, 9.747, -10.301], [0.007, 9.62, -10.279], [0.06, 5.738, -10.281], [3.793, 9.637, -10.21], [0.089, 13.428, -10.188], [3.901, 5.955, -10.078], [-3.759, 5.642, -10.03], [-1.983, 9.618, -8.98], [1.822, 1.915, -8.908], [5.765, 9.586, -8.884], [1.883, 9.646, -8.847], [1.922, 5.792, -8.818], [-1.84, 13.484, -8.822], [-1.803, 5.83, -8.808], [1.955, 13.387, -8.782], [-1.929, 11.514, -7.531], [-1.885, 3.845, -7.515], [-5.771, 7.691, -7.513], [1.916, 3.834, -7.503], [-1.924, 7.758, -7.496], [1.898, 7.717, -7.476], [5.782, 7.701, -7.462], [1.925, 11.504, -7.417], [0.014, 0.005, -6.117], [0.01, 3.842, -6.121], [3.881, 11.533, -6.122], [-3.85, 7.703, -6.134], [-3.845, 11.531, -6.14], [3.838, 7.693, -6.124], [-0.014, 7.714, -6.115], [-0.025, 11.527, -6.118], [0.0, 1.923, -4.76], [0.0, 5.77, -4.76], [-3.846, 5.77, -4.76], [-3.846, 9.616, -4.76], [3.846, 5.77, -4.76], [3.846, 9.616, -4.76], [0.0, 9.616, -4.76], [0.0, 13.462, -4.76], [-5.77, 5.77, -3.4], [1.923, 1.923, -3.4], [-1.923, 1.923, -3.4], [-1.923, 5.77, -3.4], [-1.923, 9.616, -3.4], [5.77, 5.77, -3.4], [1.923, 5.77, -3.4], [1.923, 9.616, -3.4], [-5.77, 7.693, -2.04], [1.923, 3.846, -2.04], [-1.923, 3.846, -2.04], [-1.923, 7.693, -2.04], [-1.923, 11.539, -2.04], [5.77, 7.693, -2.04], [1.923, 7.693, -2.04], [1.923, 11.539, -2.04], [3.846, 11.539, -0.68], [-3.846, 7.693, -0.68], [0.0, 0.0, -0.68], [0.0, 3.846, -0.68], [0.0, 7.693, -0.68], [0.0, 11.539, -0.68], [3.846, 3.846, -0.68], [3.846, 7.693, -0.68], [-3.846, 5.77, 0.68], [-3.846, 9.616, 0.68], [0.0, 1.923, 0.68], [0.0, 5.77, 0.68], [0.0, 9.616, 0.68], [0.0, 13.462, 0.68], [3.846, 5.77, 0.68], [3.846, 9.616, 0.68], [-1.923, 1.923, 2.04], [-1.923, 5.77, 2.04], [1.923, 13.462, 2.04], [-5.77, 9.616, 2.04], [1.923, 5.77, 2.04], [1.923, 9.616, 2.04], [-1.923, 9.616, 2.04], [5.77, 5.77, 2.04], [-1.923, 3.846, 3.4], [-1.923, 7.693, 3.4], [-5.77, 7.693, 3.4], [1.923, 3.846, 3.4], [1.923, 7.693, 3.4], [1.923, 11.539, 3.4], [-1.923, 11.539, 3.4], [5.77, 7.693, 3.4], [0.0, 0.0, 4.76], [0.0, 3.846, 4.76], [-3.846, 3.846, 4.76], [-3.846, 7.693, 4.76], [3.846, 3.846, 4.76], [3.846, 7.693, 4.76], [0.0, 7.693, 4.76], [0.0, 11.539, 4.76], [0.019, 1.937, 6.139], [0.041, 5.759, 6.14], [-3.849, 5.763, 6.107], [-3.838, 9.62, 6.133], [3.828, 5.76, 6.124], [3.817, 9.626, 6.104], [-0.003, 9.61, 6.14], [-0.017, 13.464, 6.116], [-1.954, 1.951, 7.431], [-1.916, 5.722, 7.438], [-5.781, 5.8, 7.462], [-1.948, 13.412, 7.471], [1.924, 9.602, 7.514], [-1.926, 9.607, 7.519], [1.954, 1.967, 7.529], [1.958, 5.771, 7.564], [5.665, 7.706, 8.706], [-1.926, 7.616, 8.785], [1.871, 11.57, 8.801], [-5.749, 7.712, 8.848], [-1.955, 3.834, 8.839], [-1.958, 11.521, 8.928], [1.983, 7.708, 8.949], [2.052, 3.858, 8.976], [7.572, 7.643, 10.021], [0.016, 3.797, 10.151], [3.766, 11.587, 10.159], [-0.031, 7.672, 10.179], [-3.8, 7.673, 10.204], [0.017, 11.501, 10.283], [3.933, 7.502, 10.332], [3.943, 3.978, 10.537], [-0.895, 13.576, 11.348], [-0.018, 1.82, 11.412], [0.164, 5.716, 11.478], [3.385, 9.691, 11.507], [-0.526, 9.546, 11.538], [-3.06, 9.516, 11.545], [-4.127, 5.775, 11.614], [5.472, 8.454, 12.001], [4.465, 5.814, 11.981], [1.012, 12.43, 12.381], [2.262, 5.24, 12.55], [-2.461, 3.055, 12.652], [-5.916, 8.484, 12.65], [-1.659, 6.758, 12.663], [-3.938, 10.958, 13.429], [-3.593, 8.092, 13.531], [2.633, 10.959, 13.549], [-0.075, 14.434, 13.592], [3.016, 8.261, 13.638], [0.862, 6.786, 13.66], [-0.858, 4.601, 13.744], [-0.386, 1.867, 13.75], [-1.696, 9.871, 13.736], [-5.401, 6.152, 13.791], [-1.925, 12.468, 13.782], [-3.155, 5.234, 13.86], [0.751, 9.286, 13.895], [1.358, 3.52, 14.08], [5.314, 7.483, 14.112], [0.317, 11.829, 14.765], [3.416, 5.684, 14.779], [-1.348, 7.244, 15.001], [4.948, 10.25, 15.006], [-5.823, 8.773, 15.009], [-3.162, 9.158, 15.954], [0.691, 5.332, 15.984], [2.253, 9.912, 15.983], [-2.393, 11.407, 15.967], [2.997, 12.192, 16.012], [1.476, 7.64, 16.01], [-1.574, 13.72, 16.009], [-3.93, 6.846, 16.037], [1.064, 14.128, 16.033], [2.666, 3.381, 16.052], [6.872, 8.354, 16.079], [-0.436, 9.52, 16.055], [-1.988, 4.907, 16.118], [4.132, 7.981, 16.11], [-0.1, 3.005, 16.122], [4.927, 10.304, 17.214], [3.385, 5.677, 17.159], [-5.844, 8.741, 17.227], [0.324, 11.834, 17.14], [-1.242, 7.22, 17.238], [5.325, 7.585, 18.385], [-3.916, 10.675, 18.351], [-5.455, 6.056, 18.373], [0.719, 9.144, 18.384], [-0.83, 4.534, 18.414], [-0.459, 1.824, 18.408], [-1.998, 12.591, 18.329], [-3.535, 7.987, 18.366], [2.616, 11.064, 18.358], [1.085, 6.451, 18.354], [-0.072, 14.509, 18.384], [-1.602, 9.908, 18.33], [-3.161, 5.3, 18.407], [3.006, 8.369, 18.371], [1.463, 3.765, 18.371], [4.927, 10.301, 19.562], [3.392, 5.672, 19.515], [-5.838, 8.751, 19.574], [0.314, 11.83, 19.522], [-1.22, 7.221, 19.572], [-0.068, 3.002, 20.718], [-1.606, 13.75, 20.688], [-3.139, 9.152, 20.688], [3.011, 12.241, 20.718], [1.468, 7.612, 20.712], [6.854, 8.348, 20.722], [-2.377, 11.437, 20.667], [-3.91, 6.847, 20.746], [2.249, 9.929, 20.724], [0.677, 5.282, 20.709], [4.164, 7.976, 20.721], [2.599, 3.372, 20.697], [1.093, 14.139, 20.729], [-0.467, 9.522, 20.712], [-1.991, 4.916, 20.769], [4.935, 10.278, 21.864], [3.391, 5.668, 21.868], [-5.843, 8.752, 21.95], [0.316, 11.835, 21.855], [-1.225, 7.206, 21.987]]}, "structure_relaxed_in_r2scan": {"lattice_angstrom": [[7.693, 7.693, 0.0], [-7.693, 7.693, 0.0], [2.08, -0.092, 39.176]], "species": ["V", "Rh", "Rh", "Rh", "Rh", "V", "Rh", "V", "V", "V", "V", "V", "V", "V", "V", "V", "V", "V", "V", "V", "V", "Si", "Si", "V", "V", "V", "V", "Rh", "V", "V", "Rh", "V", "Rh", "Rh", "Rh", "Si", "Si", "Si", "Si", "Si", "Si", "Si", "Si", "Si", "Si", "Si", "Si", "Si", "Si", "Si", "Si", "Si", "Si", "Si", "Si", "Si", "Si", "Si", "Si", "Si", "Si", "Si", "Si", "Si", "Si", "Si", "Si", "Si", "Si", "Si", "Si", "Si", "Si", "Si", "Si", "Si", "Si", "Si", "Si", "Si", "Si", "Si", "Si", "Si", "Si", "Si", "Si", "Si", "Si", "Si", "Si", "Si", "Si", "Si", "Si", "Si", "Si", "Si", "Si", "Si", "Si", "Si", "Si", "Si", "Si", "Si", "Si", "Si", "Si", "Si", "Si", "Si", "Si", "Si", "Si", "Si", "Si", "Si", "Si", "Si", "Si", "Si", "Si", "Si", "Si", "Si", "Si", "Si", "Si", "Si", "Si", "Si", "Si", "Si", "Si", "Si", "Si", "Si", "Si", "Si", "Si", "Si", "Si", "Si", "Si", "Si", "Si", "Si", "Si", "Si", "Si", "Si", "Si", "Si", "Si", "Si", "Si", "Si", "Si", "Si", "Si", "Si", "Si", "Si", "Si", "Si", "Si", "Si", "Si", "Si", "Si", "Si", "Si", "Si", "Si", "Si", "Si", "Si", "Si", "Si", "Si", "Si", "Si", "Si", "Rh", "Rh", "Si", "Si", "Si", "Si", "Si", "V", "Rh", "Rh", "V", "V", "Rh", "V", "Rh", "V", "V", "Si", "V", "Si", "Si", "Si", "V", "V", "V", "V", "V", "V", "V", "V", "V", "V", "V", "V", "V", "Rh", "Rh", "V", "Rh", "Rh", "Rh", "V", "V", "V", "V", "V", "V", "V", "V", "V", "V", "V", "Rh", "Rh", "Rh", "Rh", "Rh", "V", "V", "V", "V", "V", "V", "V", "V", "V", "V", "V", "V", "V", "V", "V", "V", "V", "V", "V", "V", "Rh", "Rh", "Rh", "Rh", "Rh", "V", "V", "V", "V", "V"], "cartesian_positions_angstrom": [[1.689, 3.114, -16.193], [-1.014, 6.492, -16.192], [5.142, 9.625, -16.177], [-5.607, 8.102, -16.114], [3.648, 4.965, -16.149], [-1.341, 9.226, -16.162], [0.548, 11.172, -16.2], [5.552, 6.892, -16.148], [-3.674, 9.974, -16.11], [-5.217, 5.394, -16.093], [-0.671, 3.849, -16.122], [0.963, 8.446, -16.117], [0.162, 13.898, -16.116], [3.246, 7.654, -16.102], [-2.945, 4.589, -16.048], [-1.65, 11.938, -15.091], [2.751, 10.285, -15.122], [1.391, 5.747, -15.045], [-0.403, 1.139, -14.882], [-3.296, 7.255, -14.767], [-0.309, 7.656, -14.153], [-5.821, 9.461, -14.089], [0.916, 12.447, -14.074], [4.491, 8.33, -14.08], [3.354, 3.708, -13.858], [4.071, 5.983, -13.83], [-1.509, 5.343, -13.863], [-2.241, 9.605, -13.843], [-5.867, 7.061, -13.751], [-2.256, 3.013, -13.741], [0.444, 3.675, -13.814], [0.434, 10.104, -13.681], [-4.254, 4.721, -13.644], [-0.92, 14.206, -13.735], [2.044, 7.714, -13.209], [2.919, 10.032, -12.748], [-2.01, 11.854, -12.718], [1.779, 5.303, -12.65], [-4.143, 8.969, -12.548], [-1.977, 7.642, -12.492], [6.144, 8.564, -12.461], [-4.043, 6.507, -12.163], [-7.258, 7.462, -11.721], [-0.009, 11.434, -11.544], [3.901, 7.79, -11.609], [-0.613, 3.732, -11.67], [0.229, 7.659, -11.569], [-3.206, 3.862, -11.513], [3.632, 4.151, -11.429], [-0.046, 1.81, -10.353], [-3.992, 9.766, -10.295], [-0.028, 9.544, -10.172], [0.046, 5.68, -10.291], [3.824, 9.645, -10.174], [0.088, 13.38, -10.218], [3.895, 5.986, -10.089], [-3.771, 5.651, -10.038], [-2.011, 9.578, -8.921], [1.84, 1.928, -8.888], [5.797, 9.559, -8.861], [1.895, 9.626, -8.814], [1.913, 5.789, -8.821], [-1.839, 13.467, -8.834], [-1.807, 5.8, -8.806], [1.94, 13.389, -8.788], [-1.939, 11.506, -7.528], [-1.886, 3.824, -7.509], [-5.768, 7.69, -7.513], [1.931, 3.842, -7.492], [-1.943, 7.716, -7.471], [1.901, 7.697, -7.458], [5.788, 7.675, -7.455], [1.925, 11.509, -7.416], [0.02, 0.001, -6.116], [0.013, 3.845, -6.122], [3.881, 11.53, -6.121], [-3.862, 7.694, -6.121], [-3.841, 11.533, -6.131], [3.843, 7.687, -6.119], [-0.018, 7.711, -6.11], [-0.027, 11.527, -6.12], [0.0, 1.923, -4.76], [0.0, 5.77, -4.76], [-3.846, 5.77, -4.76], [-3.846, 9.616, -4.76], [3.846, 5.77, -4.76], [3.846, 9.616, -4.76], [0.0, 9.616, -4.76], [0.0, 13.462, -4.76], [-5.77, 5.77, -3.4], [1.923, 1.923, -3.4], [-1.923, 1.923, -3.4], [-1.923, 5.77, -3.4], [-1.923, 9.616, -3.4], [5.77, 5.77, -3.4], [1.923, 5.77, -3.4], [1.923, 9.616, -3.4], [-5.77, 7.693, -2.04], [1.923, 3.846, -2.04], [-1.923, 3.846, -2.04], [-1.923, 7.693, -2.04], [-1.923, 11.539, -2.04], [5.77, 7.693, -2.04], [1.923, 7.693, -2.04], [1.923, 11.539, -2.04], [3.846, 11.539, -0.68], [-3.846, 7.693, -0.68], [0.0, 0.0, -0.68], [0.0, 3.846, -0.68], [0.0, 7.693, -0.68], [0.0, 11.539, -0.68], [3.846, 3.846, -0.68], [3.846, 7.693, -0.68], [-3.846, 5.77, 0.68], [-3.846, 9.616, 0.68], [0.0, 1.923, 0.68], [0.0, 5.77, 0.68], [0.0, 9.616, 0.68], [0.0, 13.462, 0.68], [3.846, 5.77, 0.68], [3.846, 9.616, 0.68], [-1.923, 1.923, 2.04], [-1.923, 5.77, 2.04], [1.923, 13.462, 2.04], [-5.77, 9.616, 2.04], [1.923, 5.77, 2.04], [1.923, 9.616, 2.04], [-1.923, 9.616, 2.04], [5.77, 5.77, 2.04], [-1.923, 3.846, 3.4], [-1.923, 7.693, 3.4], [-5.77, 7.693, 3.4], [1.923, 3.846, 3.4], [1.923, 7.693, 3.4], [1.923, 11.539, 3.4], [-1.923, 11.539, 3.4], [5.77, 7.693, 3.4], [0.0, 0.0, 4.76], [0.0, 3.846, 4.76], [-3.846, 3.846, 4.76], [-3.846, 7.693, 4.76], [3.846, 3.846, 4.76], [3.846, 7.693, 4.76], [0.0, 7.693, 4.76], [0.0, 11.539, 4.76], [0.016, 1.938, 6.134], [0.04, 5.757, 6.133], [-3.851, 5.76, 6.104], [-3.841, 9.624, 6.132], [3.831, 5.756, 6.125], [3.822, 9.63, 6.104], [-0.002, 9.612, 6.136], [-0.023, 13.462, 6.118], [-1.95, 1.952, 7.434], [-1.914, 5.717, 7.429], [-5.782, 5.799, 7.452], [-1.952, 13.412, 7.483], [1.926, 9.618, 7.505], [-1.923, 9.624, 7.508], [1.944, 1.982, 7.523], [1.953, 5.77, 7.556], [5.663, 7.709, 8.714], [-1.913, 7.627, 8.748], [1.872, 11.58, 8.806], [-5.741, 7.717, 8.819], [-1.96, 3.836, 8.845], [-1.963, 11.519, 8.954], [2.001, 7.717, 8.924], [2.031, 3.865, 8.986], [7.593, 7.665, 9.998], [-0.006, 3.815, 10.189], [3.764, 11.61, 10.166], [-0.016, 7.693, 10.138], [-3.785, 7.687, 10.164], [0.025, 11.527, 10.306], [3.926, 7.506, 10.334], [3.918, 3.984, 10.544], [-0.914, 13.654, 11.362], [0.024, 1.83, 11.43], [0.185, 5.776, 11.478], [3.407, 9.701, 11.493], [-0.492, 9.544, 11.509], [-3.068, 9.494, 11.549], [-4.087, 5.827, 11.573], [5.511, 8.415, 11.973], [4.46, 5.813, 11.984], [0.938, 12.465, 12.443], [2.27, 5.283, 12.551], [-2.41, 3.009, 12.659], [-5.759, 8.776, 12.638], [-1.67, 6.77, 12.655], [-3.97, 10.963, 13.331], [-3.568, 8.089, 13.63], [2.6, 10.962, 13.577], [-0.044, 14.509, 13.587], [3.035, 8.328, 13.591], [0.894, 6.756, 13.726], [-0.835, 4.594, 13.701], [-0.41, 1.848, 13.78], [-1.698, 9.846, 13.683], [-5.358, 6.197, 13.745], [-1.922, 12.437, 13.748], [-3.15, 5.214, 13.807], [0.728, 9.241, 13.852], [1.36, 3.525, 14.032], [5.319, 7.467, 14.081], [0.292, 11.823, 14.788], [3.457, 5.633, 14.791], [-1.299, 7.238, 15.004], [4.938, 10.212, 15.005], [-5.828, 8.774, 15.022], [-3.174, 9.142, 15.975], [0.681, 5.308, 15.993], [2.224, 9.917, 15.976], [-2.405, 11.376, 15.95], [2.997, 12.198, 15.979], [1.488, 7.623, 16.003], [-1.572, 13.689, 15.971], [-3.91, 6.846, 16.018], [1.093, 14.142, 16.02], [2.641, 3.361, 16.044], [6.878, 8.339, 16.069], [-0.443, 9.514, 16.038], [-1.988, 4.898, 16.083], [4.147, 7.981, 16.076], [-0.107, 3.002, 16.106], [4.924, 10.317, 17.223], [3.394, 5.684, 17.166], [-5.85, 8.739, 17.26], [0.324, 11.832, 17.14], [-1.224, 7.204, 17.249], [5.329, 7.579, 18.356], [-3.901, 10.675, 18.338], [-5.455, 6.04, 18.357], [0.712, 9.127, 18.356], [-0.835, 4.531, 18.387], [-0.454, 1.824, 18.402], [-2.002, 12.584, 18.335], [-3.532, 7.976, 18.373], [2.61, 11.055, 18.348], [1.096, 6.449, 18.358], [-0.078, 14.508, 18.354], [-1.606, 9.906, 18.328], [-3.17, 5.301, 18.389], [3.006, 8.37, 18.358], [1.472, 3.771, 18.359], [4.934, 10.298, 19.549], [3.39, 5.66, 19.502], [-5.83, 8.745, 19.569], [0.3, 11.819, 19.504], [-1.216, 7.221, 19.576], [-0.051, 2.992, 20.707], [-1.605, 13.75, 20.691], [-3.131, 9.146, 20.711], [3.009, 12.235, 20.706], [1.465, 7.595, 20.715], [6.861, 8.34, 20.71], [-2.371, 11.433, 20.695], [-3.901, 6.837, 20.732], [2.234, 9.914, 20.694], [0.666, 5.268, 20.702], [4.158, 7.96, 20.691], [2.617, 3.363, 20.675], [1.096, 14.138, 20.697], [-0.457, 9.507, 20.695], [-2.004, 4.918, 20.739], [4.931, 10.281, 21.819], [3.391, 5.641, 21.838], [-5.851, 8.757, 21.944], [0.31, 11.821, 21.824], [-1.219, 7.206, 21.992]]}}, {"contact_face": "(110)", "contact_strains_percent": [-0.8, -6.4], "area_angstrom2": 88.8, "formula": "Rh27Si107V56", "electron_barrier_eV": 0.49, "hole_barrier_eV": 0.63, "interface_energy_J_per_m2": 0.44, "rough_electron_barriers_at_the_semiconductors_upper_and_lower_faces_from_the_field_in_its_middle_eV": [0.31, 0.67], "depth_of_the_deepest_atom_whose_bonding_differs_from_the_bulks_angstrom": 4.2, "k_mesh": [4, 2, 1], "largest_force_eV_per_angstrom": 0.066, "relaxation_settled": true, "thickest_mixed_layer_angstrom": 2.7, "contact_atoms": 83, "contact_atoms_over_3.6_angstrom_from_the_semiconductors": 39, "structure_from_the_learned_potential": {"lattice_angstrom": [[7.693, 0.0, 0.0], [0.0, 11.539, 0.0], [2.316, -0.22, 34.931]], "species": ["V", "V", "V", "V", "V", "V", "V", "V", "V", "V", "V", "V", "Rh", "Rh", "Rh", "Rh", "Rh", "Rh", "Si", "Si", "Si", "V", "V", "V", "Si", "Si", "Si", "Rh", "Rh", "Si", "Si", "Si", "Si", "Si", "Si", "Si", "Si", "Si", "Si", "Si", "Si", "Si", "Si", "Si", "Si", "Si", "Si", "Si", "Si", "Si", "Si", "Si", "Si", "Si", "Si", "Si", "Si", "Si", "Si", "Si", "Si", "Si", "Si", "Si", "Si", "Si", "Si", "Si", "Si", "Si", "Si", "Si", "Si", "Si", "Si", "Si", "Si", "Si", "Si", "Si", "Si", "Si", "Si", "Si", "Si", "Si", "Si", "Si", "Si", "Si", "Si", "Si", "Si", "Si", "Si", "Si", "Si", "Si", "Si", "Si", "Si", "Si", "Si", "Si", "Si", "Si", "Si", "Si", "Si", "Si", "Si", "Si", "Si", "Si", "Si", "Si", "Si", "Si", "Si", "Si", "Si", "Rh", "Si", "Si", "Si", "Si", "Si", "Si", "Si", "Si", "Rh", "Rh", "Rh", "Rh", "Rh", "Rh", "V", "V", "V", "V", "V", "Si", "V", "V", "V", "V", "V", "V", "V", "V", "V", "V", "V", "V", "Rh", "Rh", "Rh", "Rh", "Rh", "Rh", "V", "V", "V", "V", "V", "V", "V", "V", "V", "V", "V", "V", "V", "V", "V", "V", "V", "V", "Rh", "Rh", "Rh", "Rh", "Rh", "Rh", "V", "V", "V", "V", "V", "V"], "cartesian_positions_angstrom": [[6.327, 11.48, -15.889], [4.985, 1.858, -15.886], [1.153, 7.602, -15.871], [2.486, 5.688, -15.865], [7.606, 9.534, -15.75], [3.734, 3.763, -15.745], [5.014, 8.943, -15.166], [7.621, 2.353, -15.133], [7.524, 5.186, -15.081], [2.465, 1.417, -14.998], [2.344, 10.049, -15.008], [5.024, 6.067, -14.984], [4.406, 11.377, -14.24], [3.073, 7.668, -14.202], [1.81, 3.887, -14.06], [5.694, 3.73, -14.075], [7.073, 7.609, -13.891], [0.314, 0.018, -13.786], [6.026, 1.396, -13.578], [1.336, 6.22, -13.527], [6.32, 9.925, -13.447], [3.72, 5.278, -12.98], [1.226, 9.193, -13.118], [3.759, 2.146, -12.785], [1.209, 1.972, -12.799], [2.503, 11.423, -12.807], [5.089, 7.336, -12.774], [3.991, 9.448, -12.364], [7.685, 3.776, -11.792], [5.318, 3.872, -11.732], [2.733, 7.484, -11.726], [7.802, 7.545, -11.54], [2.389, 3.807, -11.562], [4.8, 0.09, -11.525], [7.272, 11.523, -11.449], [3.651, 5.686, -10.378], [3.943, 2.021, -10.281], [0.067, 9.562, -10.219], [7.59, 5.581, -10.258], [0.036, 2.02, -10.241], [3.988, 9.796, -10.088], [5.634, 5.803, -8.947], [1.981, 1.902, -8.882], [1.989, 9.654, -8.852], [1.816, 5.728, -8.855], [5.819, 1.966, -8.831], [5.876, 9.593, -8.779], [1.93, 7.687, -7.52], [5.727, 3.904, -7.51], [1.91, 3.817, -7.487], [1.948, 0.013, -7.471], [5.756, 7.657, -7.478], [5.814, 0.023, -7.473], [3.875, 0.0, -6.123], [3.829, 3.847, -6.123], [3.834, 7.689, -6.124], [0.028, 0.01, -6.108], [-0.027, 3.853, -6.139], [0.006, 7.682, -6.135], [3.846, 1.923, -4.76], [3.846, 5.77, -4.76], [3.846, 9.616, -4.76], [0.0, 1.923, -4.76], [0.0, 5.77, -4.76], [0.0, 9.616, -4.76], [5.77, 9.616, -3.4], [5.77, 1.923, -3.4], [5.77, 5.77, -3.4], [1.923, 9.616, -3.4], [1.923, 1.923, -3.4], [1.923, 5.77, -3.4], [5.77, 11.539, -2.04], [5.77, 3.846, -2.04], [5.77, 7.693, -2.04], [1.923, 11.539, -2.04], [1.923, 3.846, -2.04], [1.923, 7.693, -2.04], [0.0, 7.693, -0.68], [0.0, 0.0, -0.68], [0.0, 3.846, -0.68], [3.846, 7.693, -0.68], [3.846, 0.0, -0.68], [3.846, 3.846, -0.68], [0.0, 9.616, 0.68], [0.0, 1.923, 0.68], [0.0, 5.77, 0.68], [3.846, 9.616, 0.68], [3.846, 1.923, 0.68], [3.846, 5.77, 0.68], [1.923, 5.77, 2.04], [1.923, 9.616, 2.04], [1.923, 1.923, 2.04], [5.77, 5.77, 2.04], [5.77, 9.616, 2.04], [5.77, 1.923, 2.04], [1.923, 7.693, 3.4], [1.923, 11.539, 3.4], [1.923, 3.846, 3.4], [5.77, 7.693, 3.4], [5.77, 11.539, 3.4], [5.77, 3.846, 3.4], [3.846, 3.846, 4.76], [3.846, 7.693, 4.76], [3.846, 0.0, 4.76], [0.0, 3.846, 4.76], [0.0, 7.693, 4.76], [0.0, 0.0, 4.76], [3.943, 5.772, 6.179], [3.754, 9.586, 5.994], [3.8, 1.933, 6.111], [7.755, 5.716, 6.173], [7.702, 9.664, 6.081], [7.567, 1.938, 6.17], [2.563, 11.668, 8.493], [1.917, 9.54, 7.384], [5.619, 1.924, 7.594], [5.888, 5.778, 7.608], [2.023, 5.722, 7.537], [4.709, 9.114, 7.974], [1.844, 2.081, 7.427], [-0.775, 10.01, 8.243], [6.312, 7.755, 8.816], [1.05, 7.648, 8.783], [4.856, -0.224, 8.865], [2.53, 3.794, 8.951], [4.983, 3.758, 9.036], [-0.152, 0.198, 9.8], [2.251, 9.831, 9.848], [-0.421, 3.054, 9.865], [4.477, 6.731, 9.92], [5.499, 1.604, 10.128], [2.33, 5.932, 9.95], [0.166, 9.248, 10.46], [1.557, 1.784, 9.937], [4.352, 9.155, 10.319], [6.527, 5.298, 10.044], [3.553, 3.182, 11.207], [6.126, 7.661, 11.479], [5.979, 10.785, 11.395], [3.402, 0.122, 11.119], [0.999, 4.138, 11.345], [0.992, 7.13, 11.48], [4.748, 5.447, 12.132], [0.996, 11.262, 12.045], [6.036, 3.539, 12.083], [-0.317, 1.634, 12.06], [2.26, 9.328, 12.27], [3.485, 7.372, 12.175], [-0.344, 8.825, 13.062], [4.776, 1.161, 12.814], [2.212, 2.103, 12.772], [4.765, 9.778, 13.006], [2.219, 5.041, 12.946], [-0.436, 5.853, 12.942], [6.713, 11.258, 13.847], [1.546, 7.373, 13.925], [4.105, 3.518, 13.83], [2.886, 11.294, 13.839], [5.391, 7.362, 13.95], [0.291, 3.524, 13.847], [0.946, 1.153, 14.669], [3.499, 8.851, 14.755], [6.033, 4.956, 14.729], [0.93, 9.825, 14.719], [3.473, 5.909, 14.733], [6.046, 2.086, 14.673], [6.061, 9.325, 15.602], [0.902, 5.445, 15.596], [3.498, 1.63, 15.568], [-0.368, 7.373, 15.626], [2.203, 3.535, 15.552], [4.78, 11.258, 15.583], [-0.349, 0.191, 16.441], [2.186, 7.862, 16.475], [4.775, 4.015, 16.449], [2.237, 10.778, 16.472], [4.76, 6.909, 16.502], [-0.369, 3.052, 16.457], [4.109, 9.317, 17.332], [6.695, 5.451, 17.341], [1.576, 1.634, 17.28], [0.311, 9.33, 17.304], [2.836, 5.449, 17.309], [5.398, 1.624, 17.324], [6.041, 10.755, 18.175], [0.955, 6.916, 18.286], [3.509, 3.08, 18.196], [6.047, 7.86, 18.177], [0.908, 4.009, 18.168], [3.454, 0.166, 18.306]]}, "structure_relaxed_in_r2scan": {"lattice_angstrom": [[7.693, 0.0, 0.0], [0.0, 11.539, 0.0], [2.29, -0.252, 34.962]], "species": ["V", "V", "V", "V", "V", "V", "V", "V", "V", "V", "V", "V", "Rh", "Rh", "Rh", "Rh", "Rh", "Rh", "Si", "Si", "Si", "V", "V", "V", "Si", "Si", "Si", "Rh", "Rh", "Si", "Si", "Si", "Si", "Si", "Si", "Si", "Si", "Si", "Si", "Si", "Si", "Si", "Si", "Si", "Si", "Si", "Si", "Si", "Si", "Si", "Si", "Si", "Si", "Si", "Si", "Si", "Si", "Si", "Si", "Si", "Si", "Si", "Si", "Si", "Si", "Si", "Si", "Si", "Si", "Si", "Si", "Si", "Si", "Si", "Si", "Si", "Si", "Si", "Si", "Si", "Si", "Si", "Si", "Si", "Si", "Si", "Si", "Si", "Si", "Si", "Si", "Si", "Si", "Si", "Si", "Si", "Si", "Si", "Si", "Si", "Si", "Si", "Si", "Si", "Si", "Si", "Si", "Si", "Si", "Si", "Si", "Si", "Si", "Si", "Si", "Si", "Si", "Si", "Si", "Si", "Si", "Rh", "Si", "Si", "Si", "Si", "Si", "Si", "Si", "Si", "Rh", "Rh", "Rh", "Rh", "Rh", "Rh", "V", "V", "V", "V", "V", "Si", "V", "V", "V", "V", "V", "V", "V", "V", "V", "V", "V", "V", "Rh", "Rh", "Rh", "Rh", "Rh", "Rh", "V", "V", "V", "V", "V", "V", "V", "V", "V", "V", "V", "V", "V", "V", "V", "V", "V", "V", "Rh", "Rh", "Rh", "Rh", "Rh", "Rh", "V", "V", "V", "V", "V", "V"], "cartesian_positions_angstrom": [[6.356, 11.514, -15.899], [5.023, 1.882, -15.902], [1.164, 7.642, -15.895], [2.506, 5.735, -15.888], [7.604, 9.57, -15.811], [3.74, 3.788, -15.795], [5.021, 8.964, -15.193], [7.64, 2.32, -15.166], [7.553, 5.178, -15.108], [2.489, 1.463, -15.043], [2.371, 10.07, -15.049], [5.069, 6.116, -15.009], [4.439, 11.406, -14.278], [3.11, 7.708, -14.25], [1.846, 3.92, -14.094], [5.698, 3.786, -14.151], [7.089, 7.634, -13.948], [0.323, 0.006, -13.702], [6.061, 1.466, -13.541], [1.35, 6.255, -13.564], [6.302, 9.931, -13.439], [3.728, 5.317, -13.008], [1.255, 9.155, -13.183], [3.779, 2.141, -12.783], [1.24, 2.002, -12.852], [2.542, 11.444, -12.862], [5.104, 7.393, -12.793], [3.985, 9.499, -12.366], [7.688, 3.747, -11.812], [5.336, 3.952, -11.812], [2.781, 7.488, -11.759], [7.785, 7.547, -11.567], [2.393, 3.806, -11.582], [4.806, 0.111, -11.507], [7.24, 11.503, -11.394], [3.66, 5.678, -10.384], [3.899, 2.019, -10.276], [0.018, 9.537, -10.191], [7.589, 5.567, -10.275], [0.019, 2.022, -10.228], [3.947, 9.802, -10.07], [5.646, 5.796, -8.942], [1.948, 1.886, -8.872], [1.95, 9.624, -8.841], [1.81, 5.725, -8.873], [5.799, 1.978, -8.84], [5.838, 9.578, -8.757], [1.914, 7.662, -7.512], [5.732, 3.902, -7.5], [1.905, 3.819, -7.496], [1.934, -0.001, -7.469], [5.748, 7.642, -7.464], [5.803, 0.031, -7.48], [3.867, -0.003, -6.124], [3.823, 3.848, -6.124], [3.823, 7.685, -6.12], [0.014, 0.01, -6.106], [-0.022, 3.851, -6.133], [0.0, 7.681, -6.126], [3.846, 1.923, -4.76], [3.846, 5.77, -4.76], [3.846, 9.616, -4.76], [0.0, 1.923, -4.76], [0.0, 5.77, -4.76], [0.0, 9.616, -4.76], [5.77, 9.616, -3.4], [5.77, 1.923, -3.4], [5.77, 5.77, -3.4], [1.923, 9.616, -3.4], [1.923, 1.923, -3.4], [1.923, 5.77, -3.4], [5.77, 11.539, -2.04], [5.77, 3.846, -2.04], [5.77, 7.693, -2.04], [1.923, 11.539, -2.04], [1.923, 3.846, -2.04], [1.923, 7.693, -2.04], [0.0, 7.693, -0.68], [0.0, 0.0, -0.68], [0.0, 3.846, -0.68], [3.846, 7.693, -0.68], [3.846, 0.0, -0.68], [3.846, 3.846, -0.68], [0.0, 9.616, 0.68], [0.0, 1.923, 0.68], [0.0, 5.77, 0.68], [3.846, 9.616, 0.68], [3.846, 1.923, 0.68], [3.846, 5.77, 0.68], [1.923, 5.77, 2.04], [1.923, 9.616, 2.04], [1.923, 1.923, 2.04], [5.77, 5.77, 2.04], [5.77, 9.616, 2.04], [5.77, 1.923, 2.04], [1.923, 7.693, 3.4], [1.923, 11.539, 3.4], [1.923, 3.846, 3.4], [5.77, 7.693, 3.4], [5.77, 11.539, 3.4], [5.77, 3.846, 3.4], [3.846, 3.846, 4.76], [3.846, 7.693, 4.76], [3.846, 0.0, 4.76], [0.0, 3.846, 4.76], [0.0, 7.693, 4.76], [0.0, 0.0, 4.76], [3.969, 5.763, 6.185], [3.754, 9.596, 5.974], [3.794, 1.934, 6.14], [7.766, 5.726, 6.153], [7.673, 9.668, 6.087], [7.541, 1.943, 6.178], [2.562, 11.652, 8.485], [1.922, 9.505, 7.346], [5.596, 2.009, 7.645], [5.928, 5.816, 7.596], [2.03, 5.692, 7.518], [4.707, 9.14, 7.958], [1.826, 2.104, 7.422], [-0.79, 10.048, 8.256], [6.297, 7.795, 8.81], [1.014, 7.657, 8.721], [4.854, -0.197, 8.869], [2.521, 3.785, 8.985], [4.963, 3.808, 9.225], [-0.186, 0.206, 9.82], [2.252, 9.776, 9.806], [-0.395, 3.058, 9.834], [4.474, 6.725, 9.891], [5.488, 1.613, 10.145], [2.293, 5.951, 9.898], [0.18, 9.219, 10.485], [1.566, 1.752, 9.903], [4.374, 9.164, 10.307], [6.572, 5.346, 10.002], [3.486, 3.173, 11.247], [6.102, 7.697, 11.504], [5.977, 10.748, 11.403], [3.404, 0.116, 11.091], [1.006, 4.164, 11.338], [0.949, 7.073, 11.462], [4.705, 5.426, 12.065], [0.982, 11.261, 12.071], [6.028, 3.558, 12.033], [-0.308, 1.659, 12.065], [2.245, 9.326, 12.256], [3.464, 7.372, 12.134], [-0.344, 8.822, 13.083], [4.757, 1.161, 12.835], [2.206, 2.079, 12.845], [4.764, 9.762, 13.008], [2.196, 5.056, 12.976], [-0.462, 5.866, 12.968], [6.689, 11.252, 13.845], [1.541, 7.386, 13.915], [4.099, 3.517, 13.831], [2.884, 11.265, 13.828], [5.376, 7.361, 13.933], [0.285, 3.535, 13.84], [0.927, 1.138, 14.677], [3.48, 8.826, 14.753], [6.012, 4.94, 14.736], [0.922, 9.838, 14.726], [3.476, 5.916, 14.733], [6.036, 2.09, 14.657], [6.044, 9.318, 15.604], [0.891, 5.448, 15.597], [3.492, 1.626, 15.574], [-0.381, 7.371, 15.62], [2.19, 3.538, 15.547], [4.767, 11.249, 15.582], [-0.358, 0.186, 16.448], [2.169, 7.864, 16.483], [4.767, 4.012, 16.455], [2.212, 10.769, 16.469], [4.742, 6.898, 16.486], [-0.386, 3.04, 16.442], [4.103, 9.312, 17.322], [6.687, 5.447, 17.353], [1.567, 1.626, 17.28], [0.276, 9.322, 17.318], [2.822, 5.451, 17.322], [5.39, 1.619, 17.329], [6.03, 10.757, 18.182], [0.93, 6.895, 18.275], [3.486, 3.085, 18.181], [6.025, 7.846, 18.162], [0.913, 3.994, 18.159], [3.451, 0.149, 18.298]]}}], "notes_on_the_results": {"notes": ["in all of its cells the two crystals have mixed, so the interface isn't abrupt: the barrier there is that of the mixed layer found, and not of the contact's own crystal and face, and the interface energy includes the heat of that reaction, as far as this thin cell and short search let it go", "the search could add or remove atoms at the chemical potentials given, as if from a reservoir, and the interface energy includes what that gained; had the two crystals been their only source, with pure elements left over, the same cells would give 0.87 J/m², or less if those elements reacted in turn"]}, "run_times": ["structure search with the learned potential PET-MAD, 2 runs (190 to 271 atoms): 1,379 to 1,885 s each on 16 vCPUs (AMD EPYC).", "r²SCAN relaxation in our DFT code (271 atoms): 235 s on 60 vCPUs (AMD EPYC).", "r²SCAN single point in our DFT code (271 atoms): 1,804 s on 60 vCPUs (AMD EPYC).", "r²SCAN relaxation in our DFT code (190 atoms): 224 s on 16 vCPUs (AMD EPYC).", "r²SCAN single point in our DFT code (190 atoms): 192 s on 16 vCPUs (Intel Xeon)."]}